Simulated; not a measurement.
{"formula": "La5Co2B6", "space_group": "R-3m", "property": "orbital make-up of the electronic states", "method": {"name": "r²SCAN, with Löwdin's projections of the states", "program": "our DFT code", "known_error": "In our tests on 61 crystals, our DFT code and VASP agreed within 0.05 eV on a centre and 1 point on a share nine times in ten, but another choice of orbitals often changes a share by 10 to 60% of itself, and typically moves a centre by 0.1 eV, or by 0.3 for an early metal's d and 0.7 for a metal's p."}, "notes": ["Our DFT code projects the states on free atoms' orbitals, made orthogonal by Löwdin's method, and our own script averages over energy, so counts and shares are approximate.", "A shell's centre is the mean energy of the middle 80% of its filled states, over all its element's atoms, and its marks are the means around their 10% and 90% points. Its count includes its share of the bonds, so a formally empty shell has one too.", "Energies are from the Fermi level, and states are counted down to −12 eV, or −17 for La 5d and B 2p. A shell may have gaps between its marks, so its centre is a mean and needn't be a level. Weight in a distant band can pull a mark far out, and the centre too.", "Densities of states are of both spins, and are converged to about 5%, except beside narrow peaks and in dips. Those at the Fermi level are averaged over about 0.1 eV, so beside a steep edge they take in its tail.", "The rest of the states lies in shells that aren't named, such as most elements' outer s, or in no orbital, as between the atoms. Most metals' empty p shells aren't projected on, so their neighbours' counts and shares take in part of that weight.", "The d shell of La is wide enough to take in part of the neighbours' states, so its weight in the filled states and at the Fermi level can be too high.", "The f shell of La is empty in the free atom, so its count is mixed in from other states, and its weight in the filled states and at the Fermi level depends much on the projection.", "The remaining notes are on the crystal's structure and ground state.", "r²SCAN puts the magnetic metals Cr, Fe and Co too low in energy beside many of their compounds, so one that has been made can seem unstable, most of all where that element is among its competing phases."], "values": {"filled_shells": {"La 5d": {"electrons_per_atom": 2.3, "centre_eV": -1.86, "lower_mark_eV": -6.7, "upper_mark_eV": -0.3}, "La 4f": {"electrons_per_atom": 0.2, "centre_eV": -1.55, "lower_mark_eV": -5.3, "upper_mark_eV": -0.2}, "Co 3d": {"electrons_per_atom": 7.8, "centre_eV": -1.99, "lower_mark_eV": -4.4, "upper_mark_eV": -0.8}, "B 2p": {"electrons_per_atom": 2.4, "centre_eV": -4.49, "lower_mark_eV": -9.1, "upper_mark_eV": -1.5}}, "states_at_the_fermi_level_per_eV_per_atom": 0.43, "mean_states_per_eV_per_atom_in_ranges_from_the_fermi_level": {"−1.5 to 0 eV": 0.73, "−0.3 to 0 eV": 0.53, "0 to 0.3 eV": 0.31, "0 to 1.5 eV": 0.65}, "shares_at_the_fermi_level_percent": {"La 5d": 49, "Co 3d": 13, "B 2p": 10, "La 4f": 7, "the rest": 21}, "states_at_the_fermi_level_per_eV_per_atom_of_its_element": {"La 5d": 0.55, "La 4f": 0.076, "Co 3d": 0.36, "B 2p": 0.092}}, "structure": {"cell": {"a": 5.44, "c": 25.928}, "sites": [["La", "3a", 0, 0, 0], ["La", "6c", 0, 0, 0.2488], ["La", "6c", 0, 0, 0.4187], ["Co", "6c", 0, 0, 0.1245], ["B", "18g", 0.3334, 0, 0.5]], "relaxed_in": "r²SCAN", "starting_structure": "a calculated one, made by putting other elements into a structure from the Materials Project or the Crystallography Open Database and relaxing it with the learned potential PET-OMat"}, "ground_state": {"method": "r²SCAN", "program": "our DFT code", "energy_above_hull_meV_per_atom": 16, "magnetic_order": "none"}, "notes_on_the_results": {"notes": ["Within 1.5 eV of the Fermi level the density of states, per eV and atom and averaged over about 0.1 eV, is highest (1.36) at the lower end of that range. Within 1.5 eV of the Fermi level it is lowest (0.25) at +0.25 eV."]}, "run_times": {"this_property": ["Our DFT code, r²SCAN single point with density of states (13 atoms, 8×8×8 k-mesh, 14×14×14 k-mesh for the density of states): 32 s on 16 vCPUs (AMD EPYC)."]}}